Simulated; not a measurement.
{"formula": "TaSn", "space_group": "P2_13", "property": "Mössbauer parameters", "of": {"nucleus": "119Sn"}, "method": {"name": "r²SCAN", "program": "dft", "known_error": "In our tests its isomer shifts missed 27 measured ones by 0.12 mm/s on average, and its splittings were typically a quarter off, and too large for tin(II)."}, "notes": ["The parameters are for atoms at rest. Velocities are for the γ ray of 23.87 keV. The splitting has the sign of eQVzz, for the excited level's tabulated quadrupole moment Q of −132 mb (Stone, IAEA, INDC(NDS)-0833, 2021).", "The isomer shift is against CaSnO₃ or SnO₂, from the density at the nucleus by a straight line that is fitted to the measured shifts of 27 sites. How well it ranks similar crystals hasn't been tested.", "Spin–orbit coupling is left out, which can move the gradients at and beside Ta and Sn. In our tests it moved some heavy elements' by next to nothing, and Bi's in Bi₂Se₃ by over half.", "The remaining notes are on the crystal's structure and ground state.", "r²SCAN puts grey tin, the reference for Sn, about 0.1 eV per atom too far below white tin, the metal (against the real difference in Mehl et al., arXiv:2010.07168). So a metal's formation energy can be about 0.1 eV too high for each Sn atom, as our fit to measured intermetallics also finds, with a wide scatter. That changes its energy above the hull only where elemental Sn is a competing phase."], "values": {"sites": {"Sn": {"isomer_shift_mm_per_s": 1.66, "quadrupole_splitting_mm_per_s": 0.98, "Vzz_1e21_V_per_m2": -11.9, "asymmetry": 0, "Vzz_axis": "along ⟨111⟩ (towards a neighbouring Ta)"}}}, "structure": {"cell": {"a": 5.419}, "sites": [["Ta", "4a", 0.1104, 0.1104, 0.1104], ["Sn", "4a", 0.4034, 0.4034, 0.4034]], "relaxed_in": "r²SCAN", "starting_structure": "a calculated one from the Alexandria database"}, "ground_state": {"method": "r²SCAN", "program": "dft", "energy_above_hull_meV_per_atom": 109, "magnetic_order": "none"}, "notes_on_the_results": {"notes": ["By Löwdin's projections, Sn's valence shell holds 1.30 s and 2.88 p electrons, of which the p orbital along the axis of Vzz holds 1.03 electrons, and the two across it 0.93 each on average. These counts move charge from anions to cations, so they compare only between sites with like neighbours, and to about 0.03 electron. In our tests an imbalance of under 0.2 electron followed the gradient poorly. In a few test crystals an s electron was worth about +3.6 mm/s of shift, and a p electron −0.4."]}, "run_times": {"this_property": ["r²SCAN single point with electric field gradients (8 atoms, 2,662 k-points): 12 s on 16 vCPUs (Intel Xeon).", "r²SCAN single point with electric field gradients (8 atoms, 1,372 k-points): 43 s on 4 vCPUs (Intel Xeon).", "r²SCAN single point (8 atoms, 9×9×9 k-mesh): 22 s on 4 vCPUs (Intel Xeon).", "Together these used 7.5 vCPU-minutes."]}}